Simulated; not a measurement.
{"formula": "BaCa2SbP", "space_group": "P4mm", "property": "band gap under pressure", "method": {"name": "r²SCAN+rVV10, from cells of slightly less and more volume with the shape and atoms relaxed, at 0 K", "program": "dft", "known_error": "In our tests of r²SCAN on nine mostly stiff crystals without moments, the gap's dE/d ln V was on average 1.0 eV from the measured one and its dE/dP 7 meV per GPa, though a soft crystal's error per GPa can be many times that."}, "notes": ["The slopes leave out spin–orbit coupling, which can change them.", "The remaining notes are on the crystal's structure and ground state.", "The gap in r²SCAN+rVV10 is typically 20 to 30% too narrow, by our tests."], "caution": "Some of these results are doubtful; see the notes after them.", "structure": {"cell": {"a": 5.225, "c": 6.904}, "sites": [["Ba", "1a", 0, 0, 0], ["Ca", "2c", 0.5, 0, 0.4336], ["Sb", "1b", 0.5, 0.5, 0.1533], ["P", "1a", 0, 0, 0.5569]], "relaxed_in": "r²SCAN+rVV10", "starting_structure": "a calculated one from the Alexandria database"}, "values": {"gap_slope_with_pressure_meV_per_GPa": -36.0, "gap_slope_with_log_volume_eV": 0.99, "least_direct_gap_slope_with_log_volume_eV": 1.52, "hydrostatic_bulk_modulus_GPa": 27.7}, "ground_state": {"method": "r²SCAN+rVV10", "program": "dft", "energy_above_hull_meV_per_atom": 89, "band_gap_eV": 1.87, "band_gap_with_spin_orbit_eV": 1.78, "magnetic_order": "none"}, "notes_on_the_results": {"notes": ["With 2% less and more volume (steps of 0.02 in ln V), and the shape and atoms relaxed, the pressure changes by +0.57 and −0.53 GPa, which is a bulk modulus of 27.7 GPa. Each 1% of volume changes a by 0.14% and c by 0.72%.", "The r²SCAN+rVV10 gap changes by −19 meV when squeezed and by +21 meV when stretched, so dE/d ln V is 0.99 eV and dE/dP is −36.0 meV per GPa.", "The least direct gap changes by −32 meV when squeezed and by +29 meV when stretched, so its dE/d ln V is 1.52 eV and its dE/dP is −54.8 meV per GPa.", "A slope of under 1 eV in the volume is within the method's error, so even its sign is unsure."]}, "run_times": {"this_property": ["r²SCAN+rVV10 relaxation in a fixed cell, 5 runs (5 atoms, 192 k-points): from 9 s (1 step) to 23 s (4 steps) on 4 vCPUs (AMD EPYC), summing to 78 s.", "r²SCAN+rVV10 single point with band energies, 3 runs (5 atoms, 54 k-points, bands at 30 k-points): 9 to 10 s each on 4 vCPUs (AMD EPYC), summing to 29 s.", "Together these used 7.1 vCPU-minutes."]}}